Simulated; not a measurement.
{"formula": "C14H5AsO5S2W", "space_group": "P-1", "property": "orbital make-up of the electronic states", "method": {"name": "r²SCAN+rVV10, with Löwdin's projections of the states", "program": "our DFT code", "known_error": "In our tests on 61 crystals, our DFT code and VASP agreed within 0.05 eV on a centre and 1 point on a share nine times in ten, but another choice of orbitals often changes a share by 10 to 60% of itself, and typically moves a centre by 0.1 eV, or by 0.3 for an early metal's d and 0.7 for a metal's p."}, "notes": ["Our DFT code projects the states on free atoms' orbitals, made orthogonal by Löwdin's method, and our own script averages over energy, so counts and shares are approximate.", "A shell's centre is the mean energy of the middle 80% of its filled states, over all its element's atoms, and its marks are the means around their 10% and 90% points. Its count includes its share of the bonds, so a formally empty shell has one too.", "Energies are from the valence-band top, and states are counted down to −12 eV, or −17 for As 4s. A shell may have gaps between its marks, so its centre is a mean and needn't be a level. Weight in a distant band can pull a mark far out, and the centre too.", "The shares of the highest filled and the lowest empty state are means over any states that are degenerate with them. Those within 0.3 eV can differ, since a flatter band nearby can outweigh that state.", "The rest of the states lies in shells that aren't named, such as most elements' outer s, or in no orbital, as between the atoms. Most metals' empty p shells aren't projected on, so their neighbours' counts and shares take in part of that weight.", "These states are calculated without spin–orbit coupling, which would split W 5d."], "caution": "Some of these results are doubtful; see the notes after them.", "values": {"filled_shells": {"W 5d": {"electrons_per_atom": 5.2, "centre_eV": -3.08, "lower_mark_eV": -8.2, "upper_mark_eV": -1.1}, "H 1s": {"electrons_per_atom": 0.7, "centre_eV": -6.99, "lower_mark_eV": -10.3, "upper_mark_eV": -4.4}, "C 2p": {"electrons_per_atom": 2.6, "centre_eV": -5.71, "lower_mark_eV": -9.4, "upper_mark_eV": -1.7}, "As 4s": {"electrons_per_atom": 1.4, "centre_eV": -11.28, "lower_mark_eV": -15.1, "upper_mark_eV": -4.9}, "As 4p": {"electrons_per_atom": 2.9, "centre_eV": -3.83, "lower_mark_eV": -7.8, "upper_mark_eV": -0.8}, "O 2p": {"electrons_per_atom": 4.4, "centre_eV": -7.1, "lower_mark_eV": -9.7, "upper_mark_eV": -4.3}, "S 3p": {"electrons_per_atom": 3.7, "centre_eV": -4.14, "lower_mark_eV": -8.1, "upper_mark_eV": -1.2}}, "shares_within_0.3_eV_of_the_valence_band_top_percent": {"C 2p": 41, "S 3p": 27, "As 4p": 18, "W 5d": 7, "O 2p": 4, "the rest": 1}, "shares_within_0.3_eV_of_the_conduction_band_bottom_percent": {"C 2p": 61, "As 4p": 19, "O 2p": 8, "S 3p": 2, "As 4s": 2, "W 5d": 2, "the rest": 5}, "shares_of_the_highest_filled_state_percent": {"C 2p": 40, "S 3p": 28, "As 4p": 20, "W 5d": 7, "O 2p": 4, "the rest": 1}, "shares_of_the_lowest_empty_state_percent": {"C 2p": 62, "As 4p": 20, "O 2p": 7, "S 3p": 2, "W 5d": 2, "As 4s": 1, "the rest": 6}}, "structure": {"cell": {"a": 7.27, "b": 9.986, "c": 11.288, "alpha": 92.9, "beta": 107.33, "gamma": 99.73}, "sites": [["W", "2i", 0.2056, 0.1993, 0.2799], ["H", "2i", 0.001, 0.2738, 0.6443], ["H", "2i", 0.1991, 0.5245, 0.7063], ["H", "2i", 0.3749, 0.6979, 0.9065], ["H", "2i", 0.4085, 0.109, 0.655], ["H", "2i", 0.4648, 0.126, 0.8961], ["C", "2i", 0.0655, 0.3263, 0.7373], ["C", "2i", 0.0918, 0.8658, 0.7773], ["C", "2i", 0.1678, 0.4559, 0.7718], ["C", "2i", 0.1685, 0.3826, 0.9672], ["C", "2i", 0.1654, 0.3327, 0.4092], ["C", "2i", 0.2269, 0.0487, 0.3879], ["C", "2i", 0.2298, 0.4933, 0.9043], ["C", "2i", 0.2333, 0.0824, 0.1352], ["C", "2i", 0.334, 0.6215, 0.9638], ["C", "2i", 0.3449, 0.5699, 0.1789], ["C", "2i", 0.3867, 0.6588, 0.0919], ["C", "2i", 0.4807, 0.1974, 0.722], ["C", "2i", 0.4889, 0.7915, 0.1533], ["C", "2i", 0.504, 0.2589, 0.3511], ["As", "2i", 0.2029, 0.3942, 0.1359], ["O", "2i", 0.1363, 0.409, 0.4776], ["O", "2i", 0.2409, 0.9602, 0.4503], ["O", "2i", 0.2481, 0.0216, 0.0506], ["O", "2i", 0.258, 0.9037, 0.8008], ["O", "2i", 0.3286, 0.711, 0.6069], ["S", "2i", 0.0393, 0.2418, 0.8627], ["S", "2i", 0.4278, 0.6522, 0.328]], "relaxed_in": "r²SCAN+rVV10", "starting_structure": "a measured one from the Crystallography Open Database"}, "ground_state": {"method": "r²SCAN+rVV10", "program": "our DFT code", "energy_above_hull_meV_per_atom": 408, "magnetic_order": "none"}, "notes_on_the_results": {"notes": ["What a shell has below the lowest energy that is counted, as in the 2s bands of N, O and F, is left out, so its count can be short. That limit may run through a band here, so the marks and centres of H 1s may depend on it.", "The remaining notes are on the crystal's structure and ground state.", "In our tests on crystals of molecules, so narrow a gap in r²SCAN+rVV10 was typically 25 to 40% narrower than HSE06's."]}, "run_times": {"this_property": ["Our DFT code, r²SCAN+rVV10 single point with density of states (56 atoms, 36 k-points, 288-point k-mesh for the density of states): 9.3 min on 16 vCPUs (Intel Xeon)."]}}